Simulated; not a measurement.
{"formula": "Ba2NF", "space_group": "R-3m", "property": "Bader charges", "method": {"name": "r²SCAN, with Bader's analysis of the density", "program": "our DFT code", "known_error": "In our tests on over 100 crystals, our DFT code's and VASP's mean charges of an element differed by 0.01 e in the median, and by about 0.3 e at most, in perchlorates, where our DFT code's match a calculation with all the electrons."}, "notes": ["A Bader charge is not an oxidation state: in a salt it's usually smaller, and in an alloy it also counts how the atoms share the space.", "Our own script averages the atoms' charges, and gives any maximum of the density on a bond between two like atoms of a non-metal or metalloid to those atoms.", "The remaining notes are on the crystal's structure and ground state.", "The gap in r²SCAN is typically 20 to 30% too narrow, by our tests."], "caution": "The crystal's structure or ground state is in some doubt; see the notes after the results.", "structure": {"cell": {"a": 3.995, "c": 19.915}, "sites": [["Ba", "6c", 0, 0, 0.2578], ["N", "3a", 0, 0, 0], ["F", "3b", 0, 0, 0.5]], "relaxed_in": "r²SCAN", "starting_structure": "a calculated one from the Materials Project"}, "values": {"mean_charges_e": {"Ba": 1.38, "N": -1.86, "F": -0.9}, "mean_basin_volumes_Å3": {"Ba": 27.1, "N": 20.5, "F": 17.1}}, "ground_state": {"method": "r²SCAN", "program": "our DFT code", "energy_above_hull_meV_per_atom": 0, "magnetic_order": "none"}, "notes_on_the_results": {"notes": ["The remaining notes are on the crystal's structure and ground state.", "Learned potentials relaxed some other structures of this formula and put them higher, and DFT didn't calculate them, so one may still be lower."]}, "run_times": {"this_property": ["Our DFT code, r²SCAN single point with Bader charges (4 atoms, 500 k-points): 5 s on 4 vCPUs (Intel Xeon)."]}}